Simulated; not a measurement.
{"formula": "YMoO4", "space_group": "C2/c", "property": "electronic permittivity and Born charges", "method": {"name": "HSE06 perturbation theory, with the ions held, on the structure from r²SCAN+U (U = 2.7 eV on Mo), in its magnetic order and averaged over that order's domains", "program": "dft", "known_error": "In our tests of HSE06 on 15 magnetic insulators, beside four in which it gave no value or didn't finish, the electronic permittivity was typically 6% from the measured one, and no crystal's mean error was much over 10%, except in two compounds of Eu, whose values were 20 and 51% too high, but no tested crystal had a moment on a 4d or 5d metal."}, "notes": ["The indices and the reflectance, at normal incidence, hold well below the gap and above the vibrations, and the polarisability is by Clausius and Mossotti's relation. A single permittivity is a mean over directions, and the single index and the reflectance follow from the mean electronic permittivity. The principal indices are listed lowest first, and the birefringence is their spread.", "Tensors have x along a and y in the plane of a and b, and a Born tensor is that of the atom at its site's listed position, with a row for each direction of the field. An element's sites are numbered in the structure's order.", "The structure's stability wasn't tested in HSE06.", "The remaining notes are on the crystal's structure and ground state.", "The gap in r²SCAN+U may be too narrow, but a U on Mo or W can also open a gap in a crystal that is really a metal.", "r²SCAN+U can choose the wrong magnetic order, or give one to a crystal that really has none.", "A U can give moments to a compound with one d electron that really has none, as it does the metal SrVO₃, and VO₂, whose ions really pair."], "caution": "Some of these results are doubtful; see the notes after them.", "structure": {"cell": {"a": 6.959, "b": 10.999, "c": 5.062, "beta": 131}, "sites": [["Y", "4e", 0, 0.1317, 0.25], ["Mo", "4e", 0, 0.6005, 0.25], ["O", "8f", 0.1472, 0.2936, 0.6431], ["O", "8f", 0.2421, 0.4663, 0.2065]], "relaxed_in": "r²SCAN+U (U = 2.7 eV on Mo)", "starting_structure": "a calculated one from the Alexandria database"}, "values": {"electronic_permittivity": 4.66, "refractive_index": 2.16, "principal_refractive_indices": [2.09, 2.124, 2.259], "birefringence": 0.169, "reflectance_below_the_gap": 0.135, "electronic_polarisability_Å3_per_formula_unit": 9.59, "electronic_permittivity_tensor": [[4.74, 0, -0.37], [0, 4.51, 0], [-0.37, 0, 4.73]], "born_charges_e": [{"site": "Y", "mean": 4.33, "tensor": [[4.63, 0, -0.04], [0, 3.95, 0], [0.48, 0, 4.4]]}, {"site": "Mo", "mean": 5.53, "tensor": [[5.34, 0, -0.82], [0, 5.54, 0], [-1.15, 0, 5.72]]}, {"site": "O1", "mean": -2.43, "tensor": [[-3.23, 1.1, 0.44], [1.19, -2.57, -0.61], [0.38, -0.48, -1.5]]}, {"site": "O2", "mean": -2.5, "tensor": [[-1.76, 0.28, -0.01], [0.16, -2.17, -0.75], [-0.05, -0.71, -3.56]]}]}, "ground_state": {"method": "r²SCAN+U", "program": "dft", "energy_above_hull_meV_per_atom": 0, "magnetic_order": "antiferromagnetic"}, "notes_on_the_results": {"notes": ["Where the gap without exact exchange is narrow or closed, as it is here, HSE06's electronic permittivity can be far off.", "The remaining notes are on the crystal's structure and ground state.", "A U works against bonds between atoms of Mo or W, and favours moments in their place: in our tests with r²SCAN, it removed the pairs of MoO₂'s measured structure, and took the real La₂Mo₂O₇ from 9 to 67 meV per atom above the hull. Here such atoms have moments and lie near enough to bond, so those moments, the structure and any gap may be false, and the crystal may seem more stable than it is."]}, "run_times": {"this_property": ["HSE06 single point (24 atoms, 30 k-points, spin-polarised): 5.6 min on 16 vCPUs (AMD EPYC).", "HSE06 DFPT permittivity and Born charges with their ground state (24 atoms, 30 k-points, spin-polarised): 2.0 h on 16 vCPUs (Intel Xeon).", "Together these used 34 vCPU-hours."]}}